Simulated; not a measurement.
{"formula": "HfCoNiPt", "space_group": "Pmmm", "property": "magnetocrystalline anisotropy and orbital moments", "method": {"name": "r²SCAN with spin–orbit coupling, in the projected form, by second variation, summed by tetrahedra", "program": "dft", "known_error": "On 20 ferromagnetic metals in our tests, given their measured structures and orders, it had the measured easy direction for 16 and the anisotropy constant within a factor of two for 10, but another order can reverse its sign. r²SCAN has no unique form for spins that can tilt. On 60 random magnets with small cells, in the DFT code but with smearing, older PAW data and coarser k-meshes, the spin–orbit part in its multicollinear form, which we trust less, differed from the projected form's by a median of 21%, and had the other sign for 6. In the projected form, second variation came within 10% of self-consistent runs for 56 of the 58 of those that had both."}, "notes": ["With so heavy an element, second variation can be a third off a self-consistent result.", "The anisotropy is for 0 K, and includes the dipolar energy. We haven't tested the orbital moments against measurements.", "The remaining notes are on the crystal's structure and ground state.", "r²SCAN puts the magnetic metals Cr, Fe and Co too low in energy beside many of their compounds, so one that has been made can seem unstable, most of all where that element is among its competing phases.", "r²SCAN can give a metal moments that are too large, or that the real one lacks, and can choose the wrong order."], "structure": {"cell": {"a": 3.726, "b": 3.802, "c": 3.907}, "sites": [["Hf", "1a", 0, 0, 0], ["Co", "1f", 0.5, 0.5, 0], ["Ni", "1d", 0.5, 0, 0.5], ["Pt", "1g", 0, 0.5, 0.5]], "relaxed_in": "r²SCAN", "starting_structure": "a calculated one from the Alexandria database"}, "values": {"anisotropy_constant_MJ_per_m3": 1.06, "anisotropy_energy_meV_per_magnetic_atom": 0.37, "easy_axis": "b", "hard_axis": "a", "direction_is_clear_of_the_k_point_error": true, "spin_magnetisation_T": 0.18, "orbital_moments_μB": {"spins along b": {"Hf": -0.009, "Co": 0.015, "Ni": 0.004, "Pt": 0.024}, "spins along c": {"Hf": -0.013, "Co": 0.063, "Ni": -0.003, "Pt": 0.029}}}, "ground_state": {"method": "r²SCAN", "program": "dft", "energy_above_hull_meV_per_atom": 66, "magnetic_order": "ferromagnetic"}, "notes_on_the_results": {"notes": ["Spin–orbit coupling is added to the collinear state by second variation. In r²SCAN the spin moments within atomic spheres are Hf −0.15, Co 1.07, Ni 0.21, Pt 0.05 μB.", "The easiest direction is b. Spins along c cost 0.367 meV per magnetic atom more, and along a, the hardest, 0.541. The barrier between the first two is K = 1.06 MJ/m³, to within about 0.14 from the k-points and how they are summed.", "In meV per magnetic atom, the energy along c less that along b is made of +0.277 from spin–orbit coupling in second variation with smearing, +0.094 from removing the smearing and −0.004 from the dipolar fields between the atoms (without a sample's shape). Half the change in each element's spin–orbit energy is Hf +0.127, Co −0.324, Ni +0.074, Pt +0.221. That splits what two elements cause together equally between them, and would add up to the first part if second order were exact. Here the shares add up to +0.098, which is far from it, so they are at best a rough guide to which element causes the anisotropy.", "Orbital moments are means over a site's atoms, projected on orthogonalised (Löwdin) atomic orbitals, in second variation, and positive where parallel to the atom's spin.", "The anisotropy field 2|K|/M would be 14.6 T and the hardness 6.30, but no field, magnetic hardness or energy product is given as a value where μ₀M is under 0.2 T.", "The dipolar part is summed over the spin density of the run without spin–orbit coupling. It leaves out each atom's field on itself, taking an atom to be all the points that lie nearest to it.", "In its projected form, r²SCAN sees the spin density only along the direction that is being tested, so a tilt of the spins away from that direction has no exchange field.", "The finest k-mesh has 18,522 points. The directions' energies are summed on it by tetrahedra, which have no smearing but converge more slowly with the k-mesh. The density, the spin and orbital moments and the elements' shares have a Gaussian smearing of 0.1 eV. The PAW data and the cutoff, of 627 eV, are the defaults of the DFT code."]}, "run_times": {"this_property": ["r²SCAN single point (4 atoms, 686 k-points, spin-polarised): 44 s on 4 vCPUs (Intel Xeon).", "NumPy and SciPy, dipolar sum over the spin density: 2 s on 4 vCPUs (Intel Xeon).", "r²SCAN single point with force-theorem magnetic anisotropy, continued from the converged state, 2 runs (4 atoms, 686 k-points, spin-polarised): 5.2 min (5,488-point k-mesh for the non-self-consistent bands) and 11 min (18,522-point k-mesh for the non-self-consistent bands) on 4 vCPUs (Intel Xeon).", "Together these used 68 vCPU-minutes."]}}